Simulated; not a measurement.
{"formula": "C12H13F3N2O5", "space_group": "P1", "property": "relaxed structure and formation energy", "method": {"name": "r²SCAN+rVV10", "program": "dft", "known_error": "On molecular and organic crystals with hydrogen in our tests, none with a Hubbard U, it put 14 formation energies 0.1 eV per atom below their measured enthalpies, and made volumes 5% too small, on average. Its competing phases and elements may have used any of our builds. Put on one zero, their energies agreed within 0.13 meV per atom in nine of ten, but about one magnetic run in fifty ended in another state."}, "notes": ["The hull is built from a list of measured and predicted phases of these elements, in the same method. Most of those were relaxed by a learned potential and then loosely by DFT, which in a few left the potential's cell as it was.", "The formation energy leaves out zero-point energy, which matters with so much hydrogen, and in our tests those of compounds rich in N–H bonds lay 0.06 to 0.19 eV per atom below their measured enthalpies.", "The cohesive energy is relative to free atoms, and not to free molecules.", "An organic compound can lie far above the hull and still keep, since its bonds change only over high barriers.", "The groups are judged by their atoms' distances, and leave out bonds to metals.", "A label such as C1 counts that element's sites, in the structure's order.", "The formation energy is relative to graphite, H₂ molecules, O₂ molecules, N₂ molecules and F₂ molecules.", "Our list of phases has no other structure of this formula, so none was compared.", "In a crystal of molecules, the gap in r²SCAN+rVV10 was typically 35 to 45% narrower than by G₀W₀ in our tests."], "structure": {"cell": {"a": 4.838, "b": 6.191, "c": 11.239, "alpha": 76.39, "beta": 81.12, "gamma": 75.93}, "sites": [["C", "1a", 0, 0, 0], ["C", "1a", 0.0069, 0.0767, 0.8733], ["C", "1a", 0.0269, 0.9872, 0.581], ["C", "1a", 0.1116, 0.0725, 0.0862], ["C", "1a", 0.1254, 0.2503, 0.7955], ["C", "1a", 0.2642, 0.2442, 0.0632], ["C", "1a", 0.2846, 0.3955, 0.8313], ["C", "1a", 0.3361, 0.3842, 0.9531], ["C", "1a", 0.4973, 0.4603, 0.3674], ["C", "1a", 0.6567, 0.6075, 0.2604], ["C", "1a", 0.8017, 0.8436, 0.607], ["C", "1a", 0.9087, 0.221, 0.6162], ["H", "1a", -0.0316, 0.0925, 0.3974], ["H", "1a", 0.0782, -0.0154, 0.181], ["H", "1a", 0.2031, 0.8906, 0.6345], ["H", "1a", 0.2166, 0.8471, 0.4306], ["H", "1a", 0.2016, 0.4209, 0.6213], ["H", "1a", 0.302, 0.0989, 0.427], ["H", "1a", 0.3402, 0.2732, 0.1429], ["H", "1a", 0.4561, 0.5081, 0.9588], ["H", "1a", 0.572, 0.6877, 0.7399], ["H", "1a", 0.7103, 0.2165, 0.6765], ["H", "1a", 0.8555, 0.3506, 0.534], ["H", "1a", 0.89, 0.8612, 0.0356], ["H", "1a", 0.9037, 0.9852, 0.8284], ["O", "1a", 0.3063, 0.5608, 0.4344], ["O", "1a", 0.3776, 0.5379, 0.7424], ["O", "1a", 0.5797, 0.2506, 0.3717], ["O", "1a", 0.7113, 0.7978, 0.725], ["O", "1a", 0.72, 0.7806, 0.5267], ["N", "1a", 0.1017, 0.2987, 0.6739], ["N", "1a", 0.1369, 1.0101, 0.4491], ["F", "1a", 0.5847, 0.594, 0.1512], ["F", "1a", 0.5964, 0.8282, 0.2655], ["F", "1a", 0.9426, 0.5337, 0.2582]], "relaxed_in": "r²SCAN+rVV10", "before_relaxation": {"source": "a measured one from the Crystallography Open Database", "space_group": "P1", "cell": {"a": 4.98, "b": 6.221, "c": 11.729, "alpha": 76.57, "beta": 81, "gamma": 77.33}, "sites": [["C", "1a", 0, 0, 0], ["C", "1a", 0.02, 0.0651, 0.8786], ["C", "1a", 0.0488, 0.9661, 0.5953], ["C", "1a", 0.0977, 0.0798, 0.0818], ["C", "1a", 0.1447, 0.2319, 0.8014], ["C", "1a", 0.2492, 0.2494, 0.0588], ["C", "1a", 0.3009, 0.3782, 0.8352], ["C", "1a", 0.3387, 0.3766, 0.9525], ["C", "1a", 0.5127, 0.4453, 0.3855], ["C", "1a", 0.655, 0.5921, 0.2792], ["C", "1a", 0.8256, 0.8236, 0.6184], ["C", "1a", 0.9395, 0.1961, 0.6295], ["H", "1a", 0.0206, 0.0666, 0.4252], ["H", "1a", 0.0582, 0.0133, 0.1606], ["H", "1a", 0.2003, 0.8849, 0.6422], ["H", "1a", 0.2174, 0.856, 0.4515], ["H", "1a", 0.244, 0.35, 0.64], ["H", "1a", 0.2939, 0.0676, 0.4537], ["H", "1a", 0.2982, 0.283, 0.1251], ["H", "1a", 0.4425, 0.4797, 0.9591], ["H", "1a", 0.6434, 0.6766, 0.7422], ["H", "1a", 0.7705, 0.1879, 0.6828], ["H", "1a", 0.8925, 0.3073, 0.5591], ["H", "1a", 0.9046, 0.8829, 0.0314], ["H", "1a", 0.936, 0.984, 0.8419], ["O", "1a", 0.3282, 0.5442, 0.448], ["O", "1a", 0.4052, 0.5111, 0.7495], ["O", "1a", 0.598, 0.2402, 0.3953], ["O", "1a", 0.7389, 0.7733, 0.7309], ["O", "1a", 0.7434, 0.7663, 0.5413], ["N", "1a", 0.1306, 0.2724, 0.6852], ["N", "1a", 0.1559, 0.9914, 0.4688], ["F", "1a", 0.5901, 0.5686, 0.1779], ["F", "1a", 0.5903, 0.8096, 0.28], ["F", "1a", 0.9267, 0.5358, 0.2747]]}}, "values": {"formation_energy_eV_per_atom": -0.559, "energy_above_hull_meV_per_atom": 242, "cohesive_energy_eV_per_atom": 4.83, "band_gap_eV": 2.61, "gap_is_direct": true, "least_direct_gap_eV": 2.61, "density_g_per_cm3": 1.7, "volume_Å3_per_atom": 9.02, "magnetic_order": "none", "covalent_groups_of_non_metals_per_formula_unit": {"C10H13N2O3": 1, "C2F3O2": 1}, "dimensions_of_bonding": 0, "is_polar": true, "nearest_neighbours_Å": {"H–N": 1.02, "H–O": 1.04, "C–H": 1.08, "C–O": 1.21, "C–F": 1.34, "C–N": 1.34}, "neighbours": {"C1, C2, C4, C6 and C8": "1 H at 1.08 to 1.09 Å and 2 C at 1.38 to 1.41 Å (C–C–C 127 to 132°)", "C3": "1 H at 1.09 Å, 1 N at 1.48 Å and 2 C at 1.52 and 1.54 Å", "C5": "1 N at 1.34 Å and 2 C at 1.40 and 1.47 Å", "C7": "1 O at 1.27 Å and 2 C at 1.41 and 1.47 Å", "C9 and C11": "2 O at 1.21 to 1.32 Å (125 to 129° apart) and 1 C at 1.52 to 1.55 Å", "C10": "3 F (1 at 1.34 and 2 at 1.35 Å) and 1 C at 1.55 Å", "C12": "2 H at 1.09 Å (107° apart), 1 N at 1.44 Å and 1 C at 1.54 Å (N–C–C 115°)", "H1 and H6": "1 N at 1.03 to 1.04 Å, facing 1 O at 1.78 to 1.93 Å (N–H···O 155 to 174°)", "H2, H3, H7, H8, H10, H11, H12 and H13": "1 C at 1.08 to 1.09 Å", "H4": "1 N at 1.05 Å, facing 1 O at 1.71 Å (N–H···O 166°)", "H5": "1 N at 1.02 Å, facing 1 O at 2.11 Å (N–H···O 140°)", "H9": "1 O at 1.04 Å, facing 1 O at 1.47 Å (O–H···O 172°)", "O1, O2, O3 and O5": "1 C at 1.21 to 1.27 Å", "O4": "1 H at 1.04 Å and 1 C at 1.32 Å", "N1": "1 H at 1.02 Å and 2 C at 1.34 and 1.44 Å (C–N–C 125°)", "N2": "3 H (1 at 1.03, 1 at 1.04 and 1 at 1.05 Å) and 1 C at 1.48 Å", "F1, F2 and F3": "1 C at 1.34 to 1.35 Å"}, "lowest_mixture_of_other_formulas": [{"formula": "C", "share_of_atoms": 0.3}, {"formula": "NH4HCO3", "space_group": "Pccn", "share_of_atoms": 0.286, "formation_energy_eV_per_atom": -0.965, "structure_is_from": "the Materials Project"}, {"formula": "NH4HF2", "space_group": "Pmna", "share_of_atoms": 0.229, "formation_energy_eV_per_atom": -1.183, "structure_is_from": "the Materials Project"}, {"formula": "(H3O)F", "space_group": "Pnma", "share_of_atoms": 0.143, "formation_energy_eV_per_atom": -1.363, "structure_is_from": "the Materials Project"}, {"formula": "CO2", "space_group": "Pa-3", "share_of_atoms": 0.043, "formation_energy_eV_per_atom": -1.384, "structure_is_from": "the Materials Project"}], "energy_above_that_mixture_meV_per_atom": 242}, "measured": ["The calculation began from the structure of COD 7158980 (Sharma and Gupta, Organic & Biomolecular Chemistry, 2022, doi:10.1039/D2OB01905A).", "Measured: volume 9.79 Å³/atom (293 K, diffraction)."], "notes_on_the_results": {"notes": ["DFT reaches this structure both by itself and after a learned potential has taken the relaxation's first steps. No distortion of lower symmetry was looked for, except any that an order of spins or orbitals brings, so the crystal may be unstable against one.", "Its volume ends 8% smaller than in the measured structure from which it began. The calculation leaves out thermal and zero-point expansion.", "The strongest bonds, judged by their lengths, form separate C₁₀H₁₃O₃N₂ and C₂O₂F₃ groups, and the shortest contact between those is H–O at 1.47 Å. That joins two of one kind of part, and not parts of different kinds. Between atoms other than H it is O–O at 2.50 Å.", "No moments survive from a start with parallel spins.", "The band gap is direct, at the zone-boundary point k = (0, 0.5, 0). The valence bands are as high at Γ, to within 0.01 eV. Here k is in the reciprocal axes of the conventional cell."]}, "run_times": {"relaxation_and_ground_state": ["The learned potential PET-MAD, first guess at the structure, which DFT may not use (35 atoms): 23 s on 4 vCPUs (Intel Xeon).", "r²SCAN+rVV10 single point, 2 runs (35 atoms, 30 k-points, spin-polarised): 10 to 11 s each on 16 vCPUs (AMD EPYC).", "r²SCAN+rVV10 relaxation, 4 runs (35 atoms): from 18 s (144 k-points, 2 steps) to 38 s (30 k-points, 15 steps) on 16 vCPUs (AMD EPYC), summing to 1.7 min.", "r²SCAN+rVV10 single point with band energies, 2 runs (35 atoms, 30 k-points): 11 s (bands at 30 k-points) and 17 s (bands at 124 k-points) on 16 vCPUs (AMD EPYC).", "Together these used 42 vCPU-minutes."]}}